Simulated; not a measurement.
{"material": "amorphous HfO₂", "defect": "Se in place of Hf", "method": "These results are calculated by density functional theory, in the hybrid HSE06 unless a key names another functional. The film is modelled by 6 periodic cells, with no surface, which were chosen from 12 for a low energy and a wide gap. First the learned potential PET-MAD-S 1.6 quenched them from the melt at about 70 K/ps, with springs to keep hot anions from pairing. r²SCAN then aged each by keeping whichever of over 100 local disturbances lowered it, and r²SCAN+rVV10 relaxed it to zero stress. Plain r²SCAN then relaxed its atoms once more. Each site is a random Hf atom of a cell. The film only relaxes about the defect, and isn't melted or annealed with it, so an impurity that was there during growth may be bonded otherwise. Our plane-wave PAW DFT code relaxed each charge at fixed volume and spin, first in r²SCAN (500 eV) from distorted starts and from the neighbouring charges' structures, and then in HSE06 (450 eV) from the best of those, at Γ. Spin–orbit coupling and zero-point motion are left out. Charged cells have Kumagai and Oba's correction, and vertical levels that of Gake et al., both in our own code, with the film's dielectric constants from perturbation theory in r²SCAN, at Γ in one to three of its cells.", "known_error": "In our tests, mostly on vacancies, H and main-group guests in oxides and nitrides, a site's thermodynamic level in HSE06 moved by 0.05 eV in VASP at the same structures (root mean square), by 0.2 in a cell four times as large, and by 0.2 with 60% more starts, which moved a mean of six sites by 0.1. Most hardly moved, and a few by 1 eV or more. Those starts moved HSE06's vertical levels by 0.4 eV, and formation energies in both HSE06 and r²SCAN by 0.2, apart from two sites in Si₃N₄. Where we compared them, HSE06's gaps of such cells lay from about 1.5 eV under measured ones (SiO₂ and AlN) to about 1 over (Nb₂O₅), so whether a level near an edge is in a real film's gap isn't settled.", "check_against_measurements": "In HSE06, eleven vertical levels in amorphous oxides were 0.9 eV from measured absorption, photoemission and detrapping energies (root mean square), which misses our bar of 0.6, though an absorption also has the attraction that these leave out. The error in a change was 1.2 eV, against 2.1 for predicting none. HSE06's thermodynamic levels in two silicate glasses failed against redox potentials in melts: under 80% of pairs were in order, and changes were worse than predicting none. A melt compensates each charge and these cells don't, and the errors follow the defect's charge, by about 1 eV for each unit.", "definitions": "A level is the Fermi level at which two relaxed charges are equal in energy, whatever barrier lies between them. A vertical level keeps the atoms of its first charge, and has no attraction between electron and hole. Each method's edges are its own highest filled and lowest empty levels of the same cell with nothing added. They can be tail states, and they and the film's own traps can lie on the miscoordinated atoms that a fast quench leaves. U is the level at which a charge gains an electron less that at which it loses one. It is given only at sites where every carrier is on or beside the defect, and the spin on the Se changes in both steps with no bond between anions made or broken, so its mean needn't be the difference of the mean levels. A carrier counts as spread if under about half of it lies in a sphere of 15 atoms' volume. So small a cell can't hold a shallow, hydrogen-like state. A state with no unpaired electron is spin-restricted. Each method has its own state of each charge, which is the lowest that it found, except that one with a spread carrier has to be 0.7 eV lower to count, and one with a carrier trapped elsewhere 0.5 eV. Charges that weren't tried can be lower, as the film itself can trap further carriers. A bond is any contact within 0.45 Å of the covalent radii's sum that no third atom bridges at over 80°. Formation energies have the Fermi level at the method's own valence edge, and exchange atoms with trigonal Se and hcp Hf. They leave out what the glass itself gained, where undoing the defect shows a gain. If the Se held all the change, its formal valence would be the charge plus 4. An atom's spin or share is that in its Voronoi cell.", "charges_tried": ["+2", "+1", "0", "−1"], "site": "4 of 6", "place_angstrom": [0.79, 6.07, 0.69], "bonds_of_the_Hf_that_was_there_in_r2scan": "O at 2.03, O at 2.04, O at 2.05, O at 2.12, O at 2.13, O at 2.20 Å", "the_host_cells_atoms_by_number_of_bonds_in_r2scan": {"Hf": {"5": 1, "6": 12, "7": 23}, "O": {"2": 1, "3": 48, "4": 23}}, "structure_before_relaxing_made_from_the_r2scan_host": {"lattice_angstrom": [[10.731, 0.354, -0.204], [0.352, 11.184, -0.263], [-0.196, -0.263, 11.079]], "positions_angstrom": {"Hf1": [8.15, 4.39, 10.36], "Hf2": [6.52, 8.17, 0.96], "Hf3": [5.05, 9.75, 4.28], "Hf4": [5.68, 4.62, 1.51], "Hf5": [9.13, 2.59, 6.93], "Hf6": [9.93, 0.0, 9.22], "Hf7": [9.82, 0.9, 3.98], "Hf8": [9.76, 9.43, 1.29], "Hf9": [4.0, 7.22, 2.78], "Hf10": [4.37, 0.43, 7.4], "Hf11": [1.1, 4.89, 3.71], "Hf12": [6.21, 9.71, 9.57], "Hf13": [2.88, 9.16, 7.96], "Hf14": [6.88, 1.65, 9.15], "Hf15": [8.8, 4.62, 2.67], "Hf16": [0.75, 5.02, 8.54], "Hf17": [2.84, 2.95, 1.49], "Hf18": [4.22, 3.53, 9.6], "Hf19": [8.93, 1.56, 1.19], "Hf20": [5.09, 0.73, 1.25], "Hf21": [7.72, 10.66, 6.11], "Hf22": [3.02, 6.62, 5.92], "Hf23": [1.5, 8.84, 3.81], "Hf24": [3.48, 6.77, 10.52], "Hf25": [1.32, 0.41, 6.57], "Hf26": [8.81, 7.66, 9.38], "Hf27": [3.44, 3.35, 5.3], "Hf28": [8.58, 8.11, 4.08], "Hf29": [6.67, 1.88, 3.67], "Hf30": [6.2, 4.93, 4.94], "Hf31": [9.03, 5.56, 6.01], "Hf32": [1.25, 0.03, 1.23], "Hf33": [10.7, 8.42, 6.75], "Hf34": [1.67, 1.64, 9.66], "Hf35": [5.88, 6.75, 8.15], "O36": [5.63, 9.95, 0.49], "O37": [5.1, 6.67, 1.01], "O38": [7.47, 6.11, 9.5], "O39": [10.81, 1.42, 2.28], "O40": [2.19, 3.48, 8.79], "O41": [7.95, 0.95, 5.09], "O42": [9.07, 11.05, 2.36], "O43": [10.54, 1.93, 5.62], "O44": [8.76, 2.49, 3.21], "O45": [7.03, 6.04, 6.59], "O46": [2.13, 6.72, 3.82], "O47": [0.91, 9.97, 7.49], "O48": [4.83, 2.74, 2.04], "O49": [7.5, 5.55, 1.09], "O50": [7.88, 6.13, 4.14], "O51": [3.53, 10.28, 5.97], "O52": [2.49, 0.38, 8.3], "O53": [5.38, 7.78, 9.98], "O54": [5.5, 0.1, 5.78], "O55": [1.67, 4.58, 1.75], "O56": [1.22, 2.21, 0.44], "O57": [6.34, -0.13, 8.14], "O58": [2.55, 7.16, 1.2], "O59": [5.06, 2.26, 8.2], "O60": [8.18, 8.28, 2.1], "O61": [4.12, 7.58, 7.42], "O62": [6.98, 1.55, 1.65], "O63": [10.22, 4.3, 7.11], "O64": [2.44, 3.2, 3.6], "O65": [2.91, 1.73, 6.24], "O66": [9.73, 9.28, 8.5], "O67": [1.78, 5.71, 10.11], "O68": [10.23, 11.03, 0.0], "O69": [3.05, 0.75, 1.72], "O70": [9.72, 6.76, 7.74], "O71": [7.91, 3.78, 5.74], "O72": [10.1, 5.19, 10.02], "O73": [3.5, 1.85, 10.62], "O74": [8.49, 0.78, 7.7], "O75": [9.36, 9.54, 5.64], "O76": [4.84, 5.41, 3.28], "O77": [4.58, 10.01, 8.48], "O78": [1.73, 8.3, 5.84], "O79": [1.09, 10.66, 4.57], "O80": [3.34, 9.27, 3.18], "O81": [6.86, 3.97, 3.11], "O82": [3.91, 4.5, 0.41], "O83": [5.89, 0.49, 10.49], "O84": [5.64, 8.46, 2.71], "O85": [1.08, 9.51, 1.84], "O86": [5.39, 2.95, 4.89], "O87": [10.1, 4.61, 4.29], "O88": [6.19, 3.38, 10.49], "O89": [7.15, 8.39, 8.21], "O90": [10.33, 7.99, -0.09], "O91": [2.65, 8.36, 9.71], "O92": [4.42, 7.64, 4.81], "O93": [6.98, 9.12, 4.89], "O94": [10.78, 1.75, 8.21], "O95": [1.06, -0.29, 10.27], "O96": [4.49, 5.06, 6.08], "O97": [8.91, 12.51, 9.95], "O98": [8.02, 9.16, -0.31], "O99": [4.52, 5.47, 9.13], "O100": [-0.42, 8.39, 3.39], "O101": [1.52, 6.6, 7.56], "O102": [5.43, 0.21, 3.24], "O103": [2.0, 4.79, 5.6], "O104": [8.94, 3.34, 11.97], "O105": [10.29, 6.02, 2.15], "O106": [8.04, 3.32, 8.59], "O107": [10.03, 7.14, 5.25], "Se108": [0.79, 6.07, 0.69]}}, "gap_in_hse06_ev": 5.55, "gap_in_r2scan_ev": 4.42, "levels": [{"charges": "+2/+1", "above_valence_edge_in_hse06_ev": 2.18, "below_conduction_edge_in_hse06_ev": 3.37, "above_valence_edge_in_r2scan_ev": 1.24}, {"charges": "+1/0", "above_valence_edge_in_hse06_ev": 1.27, "below_conduction_edge_in_hse06_ev": 4.28, "above_valence_edge_in_r2scan_ev": 0.6}, {"charges": "0/−1", "above_valence_edge_in_hse06_ev": 3.29, "below_conduction_edge_in_hse06_ev": 2.26, "above_valence_edge_in_r2scan_ev": 2.35}, {"charges": "+2/0", "above_valence_edge_in_hse06_ev": 1.72, "below_conduction_edge_in_hse06_ev": 3.83, "above_valence_edge_in_r2scan_ev": 0.92}], "vertical_levels": [{"from_charge": "+2", "to_charge": "+1", "above_valence_edge_in_hse06_ev": 4.22, "below_conduction_edge_in_hse06_ev": 1.33}, {"from_charge": "+1", "to_charge": "+2", "above_valence_edge_in_hse06_ev": 0.45, "below_conduction_edge_in_hse06_ev": 5.1}, {"from_charge": "+1", "to_charge": "0", "above_valence_edge_in_hse06_ev": 3.05, "below_conduction_edge_in_hse06_ev": 2.5}, {"from_charge": "0", "to_charge": "+1", "above_valence_edge_in_hse06_ev": -0.08, "below_conduction_edge_in_hse06_ev": 5.63, "notes_on_hse06": ["Here it lies within the valence band."]}, {"from_charge": "0", "to_charge": "−1", "above_valence_edge_in_hse06_ev": 5.41, "below_conduction_edge_in_hse06_ev": 0.14}, {"from_charge": "−1", "to_charge": "0", "above_valence_edge_in_hse06_ev": 1.28, "below_conduction_edge_in_hse06_ev": 4.27}], "u_by_charge_in_hse06_ev": {"+1": -0.91, "0": 2.02}, "states_in_hse06": [{"charge": "+2", "unpaired_electrons": 0, "lowest_of_the_charges_tried_at_fermi_levels": "below 1.72 eV", "formation_energy_in_r2scan_ev": 8.07, "correction_included_in_hse06_ev": 0.09, "bonds_of_the_added_Se": "O at 1.70, O at 1.72, O at 1.72, O at 1.74, O at 1.78 Å", "unpaired_electrons_tried_in_either_method": [0], "starts": {"HSE06": 1, "r²SCAN": 12}, "largest_force_ev_per_angstrom": 0.014, "relaxed_positions_of_atoms_that_moved_over_0.15_angstrom": {"Hf3": [5.13, 10.02, 4.26], "Hf7": [9.82, 0.59, 3.93], "Hf9": [4.22, 7.21, 3.01], "Hf11": [1.1, 5.14, 3.71], "Hf15": [8.62, 4.37, 2.66], "Hf16": [0.62, 5.0, 8.64], "Hf17": [2.75, 3.05, 1.34], "Hf22": [3.05, 6.49, 6.04], "Hf26": [8.86, 7.46, 9.4], "Hf27": [3.36, 3.32, 5.12], "Hf28": [8.53, 8.21, 4.2], "Hf30": [5.98, 5.09, 4.94], "O36": [5.83, 10.0, 0.58], "O38": [7.3, 6.09, 9.58], "O40": [2.09, 3.57, 8.91], "O41": [8.0, 0.77, 4.99], "O42": [8.91, 11.04, 2.12], "O43": [10.45, 1.79, 5.53], "O46": [2.39, 6.76, 4.0], "O48": [4.68, 2.79, 1.92], "O50": [7.79, 6.21, 4.24], "O51": [3.76, 10.21, 6.02], "O54": [5.58, 0.35, 5.78], "O55": [1.2, 4.92, 1.49], "O60": [8.33, 8.17, 2.19], "O62": [6.89, 1.69, 1.7], "O64": [2.29, 3.48, 3.33], "O65": [2.85, 1.7, 6.08], "O66": [9.89, 9.12, 8.65], "O67": [1.56, 5.86, 10.41], "O70": [9.61, 6.77, 7.6], "O72": [9.78, 5.42, 9.8], "O75": [9.23, 9.4, 5.92], "O76": [4.68, 5.23, 3.18], "O77": [4.58, 10.06, 8.63], "O79": [1.25, 10.63, 4.57], "O80": [3.42, 9.12, 3.5], "O82": [3.82, 4.63, 0.34], "O84": [5.75, 8.54, 2.83], "O87": [10.06, 4.84, 3.96], "O90": [10.64, 7.86, -0.01], "O92": [4.84, 6.97, 4.92], "O96": [4.32, 4.82, 6.2], "O98": [8.17, 8.97, -0.24], "O100": [-0.61, 9.1, 3.72], "O101": [1.5, 6.47, 7.65], "O105": [11.13, 7.29, 2.27], "O107": [10.12, 7.17, 5.12], "Se108": [1.12, 6.52, 0.9]}}, {"charge": "+1", "unpaired_electrons": 1, "carriers": "on or beside the defect", "formation_energy_in_r2scan_ev": 9.31, "correction_included_in_hse06_ev": -0.04, "bonds_of_the_added_Se": "O at 1.74, O at 1.83, O at 1.86, O at 1.87, O at 1.88 Å", "atoms_with_most_spin": [{"atom": "Se108", "spin": 0.26}, {"atom": "O90", "spin": 0.19, "from_the_added_atom_angstrom": 1.9, "bonds": "Se at 1.88, Hf at 2.13, Hf at 2.18 Å"}, {"atom": "O55", "spin": 0.17, "from_the_added_atom_angstrom": 1.9, "bonds": "Se at 1.87, Hf at 2.09, Hf at 2.17 Å"}, {"atom": "O67", "spin": 0.15, "from_the_added_atom_angstrom": 1.9, "bonds": "Se at 1.86, Hf at 2.09, Hf at 2.15 Å"}], "other_minima": [{"uncorrected_energy_over_this_in_hse06_ev": 0.32, "unpaired_electrons": 1}], "unpaired_electrons_tried_in_either_method": [1], "starts": {"HSE06": 2, "r²SCAN": 17}, "largest_force_ev_per_angstrom": 0.042, "relaxed_positions_of_atoms_that_moved_over_0.15_angstrom": {"Hf3": [5.12, 10.0, 4.24], "Hf7": [9.81, 0.57, 3.92], "Hf9": [4.18, 7.2, 2.98], "Hf11": [1.15, 5.07, 3.71], "Hf15": [8.63, 4.39, 2.69], "Hf17": [2.75, 3.04, 1.41], "Hf22": [3.06, 6.49, 6.03], "Hf23": [1.45, 8.68, 3.83], "Hf26": [8.9, 7.49, 9.44], "Hf30": [5.99, 5.11, 4.93], "O36": [5.79, 10.0, 0.56], "O38": [7.35, 6.11, 9.59], "O41": [7.99, 0.77, 4.98], "O42": [8.91, 11.05, 2.12], "O43": [10.45, 1.77, 5.54], "O46": [2.38, 6.73, 3.99], "O48": [4.7, 2.78, 1.94], "O51": [3.74, 10.2, 6.01], "O54": [5.56, 0.32, 5.77], "O55": [1.48, 4.78, 1.66], "O60": [8.3, 8.19, 2.17], "O62": [6.9, 1.7, 1.68], "O64": [2.35, 3.33, 3.45], "O66": [9.84, 9.17, 8.61], "O67": [1.64, 5.81, 10.3], "O72": [9.82, 5.41, 9.83], "O75": [9.23, 9.42, 5.9], "O76": [4.68, 5.22, 3.17], "O79": [1.23, 10.59, 4.57], "O80": [3.39, 9.1, 3.49], "O87": [10.08, 4.83, 3.98], "O90": [10.61, 8.04, -0.11], "O92": [4.83, 6.97, 4.9], "O96": [4.37, 4.84, 6.23], "O98": [8.13, 9.01, -0.25], "O100": [-0.63, 9.08, 3.7], "O105": [11.07, 7.2, 2.3], "Se108": [1.03, 6.41, 0.87]}}, {"charge": "0", "unpaired_electrons": 0, "carriers": "on or beside the defect", "lowest_of_the_charges_tried_at_fermi_levels": "above 1.72 eV and below 3.29 eV", "formation_energy_in_r2scan_ev": 9.91, "bonds_of_the_added_Se": "O at 1.71, O at 1.72, O at 1.76 Å", "other_minima": [{"uncorrected_energy_over_this_in_hse06_ev": 0.13, "unpaired_electrons": 0}], "unpaired_electrons_tried_in_either_method": [0, 2], "starts": {"HSE06": 2, "r²SCAN": 31}, "largest_force_ev_per_angstrom": 0.012, "relaxed_positions_of_atoms_that_moved_over_0.15_angstrom": {"Hf8": [9.89, 9.38, 1.18], "Hf9": [4.15, 7.21, 2.86], "Hf16": [0.64, 5.11, 8.6], "Hf24": [3.66, 6.73, 10.49], "Hf25": [1.45, 0.32, 6.45], "Hf34": [1.55, 1.77, 9.65], "O40": [2.11, 3.64, 8.84], "O43": [10.5, 1.75, 5.74], "O52": [2.44, 0.78, 8.17], "O55": [1.69, 4.83, 1.63], "O60": [8.29, 8.25, 1.99], "O64": [2.36, 3.38, 3.47], "O65": [2.96, 1.68, 5.96], "O66": [9.6, 9.41, 8.29], "O67": [1.7, 5.77, 10.32], "O72": [10.0, 5.17, 9.86], "O73": [3.39, 2.0, 10.58], "O75": [9.45, 9.59, 5.48], "O77": [4.39, 10.14, 8.58], "O79": [1.16, 10.65, 4.43], "O83": [5.75, 0.54, 10.53], "O84": [5.79, 8.44, 2.75], "O89": [7.03, 8.48, 8.12], "O90": [10.33, 8.19, -0.39], "O94": [10.54, 1.9, 8.46], "O97": [8.78, 12.38, 10.0], "O100": [-0.3, 8.3, 3.28], "O101": [1.54, 6.74, 7.66], "O105": [10.22, 5.94, 2.36], "Se108": [1.22, 6.26, 0.81]}}, {"charge": "−1", "unpaired_electrons": 1, "carriers": "on or beside the defect", "lowest_of_the_charges_tried_at_fermi_levels": "above 3.29 eV", "formation_energy_in_r2scan_ev": 12.26, "correction_included_in_hse06_ev": 0.24, "bonds_of_the_added_Se": "O at 1.76, O at 1.85, O at 2.13 Å", "atoms_with_most_spin": [{"atom": "Se108", "spin": 0.62}, {"atom": "O72", "spin": 0.12, "from_the_added_atom_angstrom": 2.6, "bonds": "Hf at 2.00, Hf at 2.02 Å"}], "unpaired_electrons_tried_in_either_method": [1], "starts": {"HSE06": 1, "r²SCAN": 17}, "largest_force_ev_per_angstrom": 0.007, "relaxed_positions_of_atoms_that_moved_over_0.15_angstrom": {"Hf7": [9.77, 0.7, 4.01], "Hf8": [9.89, 9.34, 1.13], "Hf9": [4.23, 7.2, 2.82], "Hf12": [6.05, 9.76, 9.57], "Hf13": [2.82, 9.0, 8.07], "Hf23": [1.62, 8.75, 3.58], "Hf24": [3.49, 6.73, 10.67], "Hf25": [1.48, 0.24, 6.36], "Hf26": [8.71, 7.79, 9.21], "Hf28": [8.64, 8.09, 3.92], "Hf33": [10.7, 8.5, 6.6], "Hf34": [1.54, 1.78, 9.61], "O37": [5.31, 6.61, 1.02], "O40": [2.12, 3.64, 8.8], "O42": [9.1, 10.9, 2.28], "O43": [10.5, 1.67, 5.73], "O49": [7.61, 5.41, 1.1], "O52": [2.4, 0.8, 8.11], "O55": [1.69, 4.78, 1.67], "O58": [2.92, 7.41, 1.34], "O60": [8.3, 8.19, 1.92], "O64": [2.41, 3.35, 3.49], "O65": [2.99, 1.64, 5.91], "O66": [9.54, 9.44, 8.21], "O67": [1.62, 5.76, 10.36], "O72": [9.97, 5.03, 9.72], "O73": [3.37, 2.0, 10.57], "O75": [9.49, 9.67, 5.39], "O77": [4.33, 10.16, 8.6], "O78": [1.7, 8.27, 5.66], "O79": [1.17, 10.58, 4.35], "O80": [3.5, 9.29, 3.24], "O83": [5.72, 0.54, 10.52], "O84": [5.84, 8.45, 2.74], "O85": [1.19, 9.5, 1.69], "O89": [6.96, 8.45, 8.12], "O90": [10.24, 8.08, -0.43], "O94": [10.49, 1.93, 8.49], "O97": [8.76, 12.39, 9.98], "O98": [7.93, 9.27, -0.44], "O100": [-0.31, 8.28, 3.22], "O101": [1.54, 6.8, 7.63], "O105": [10.25, 5.9, 2.28]}}]}